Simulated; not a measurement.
{"formula": "Hf2Zr7", "space_group": "P-62m", "property": "relaxed structure and formation energy", "method": {"name": "r²SCAN", "program": "dft", "known_error": "On alloys and other crystals with few anions or none in our tests, it missed measured formation enthalpies by 0.05 eV per atom and volumes by 1.5% on average. Its competing phases and elements may have used any of our builds. Put on one zero, their energies agreed within 0.13 meV per atom in nine of ten, but about one magnetic run in fifty ended in another state."}, "notes": ["A learned potential took the relaxation's first steps, and DFT finished it. No distortion of lower symmetry was looked for, except any that an order of spins or orbitals brings, so the crystal may be unstable against one.", "The values with spin–orbit coupling rest on a further run, with no atom moved. All the others leave it out.", "The hull is built from a list of measured and predicted phases of these elements, in the same method. Most of those were relaxed by a learned potential and then loosely by DFT, which in a few left the potential's cell as it was.", "In our tests the cohesive energies of 22 transition metals missed by 0.4 eV per atom on average, and a compound carries its elements' errors in proportion.", "The states at the Fermi level are averaged over about 0.1 eV.", "A label such as Zr1 counts that element's sites, in the structure's order.", "The formation energy is relative to hcp Hf and ω-Zr (lower in r²SCAN than its usual form).", "Our list of phases has no other structure of this formula, so none was compared."], "structure": {"cell": {"a": 8.736, "c": 3.147}, "sites": [["Hf", "2c", "1/3", "2/3", 0], ["Zr", "1b", 0, 0, 0.5], ["Zr", "3f", 0.3205, 0, 0], ["Zr", "3g", 0.6513, 0, 0.5]], "relaxed_in": "r²SCAN", "before_relaxation": {"source": "a calculated one from the Alexandria database", "space_group": "P-62m", "cell": {"a": 8.738, "c": 3.142}, "sites": [["Hf", "2c", "1/3", "2/3", 0], ["Zr", "1b", 0, 0, 0.5], ["Zr", "3f", 0.3185, 0, 0], ["Zr", "3g", 0.6499, 0, 0.5]]}}, "values": {"formation_energy_eV_per_atom": 0.033, "energy_above_hull_meV_per_atom": 54, "cohesive_energy_eV_per_atom": 5.81, "band_gap_eV": 0.0, "states_at_fermi_level_per_eV_per_atom": 1.07, "unenhanced_sommerfeld_coefficient_mJ_per_K2_per_mol_of_atoms": 2.53, "density_g_per_cm3": 7.95, "volume_Å3_per_atom": 23.11, "magnetic_order": "none", "formation_energy_with_spin_orbit_eV_per_atom": 0.033, "band_gap_with_spin_orbit_eV": 0.0, "states_at_fermi_level_with_spin_orbit_per_eV_per_atom": 1.08, "dimensions_of_bonding": 3, "is_polar": false, "nearest_neighbours_Å": {"Hf–Zr": 2.97, "Zr–Zr": 3.05}, "neighbours": {"Hf": "9 Zr (3 at 2.97 and 6 at 3.25 Å) and 2 Hf at 3.15 Å", "Zr1": "11 Zr (3 at 3.05, 2 at 3.15 and 6 at 3.21 Å)", "Zr2": "2 Hf at 2.97 Å and 10 Zr at 3.15 to 3.33 Å [anticuboctahedron]", "Zr3": "9 Zr at 3.05 to 3.33 Å and 4 Hf at 3.25 Å"}, "lowest_mixture_of_other_formulas": [{"formula": "HfZr2", "space_group": "P6/mmm", "share_of_atoms": 0.667, "formation_energy_eV_per_atom": -0.03, "structure_is_from": "OQMD"}, {"formula": "Zr", "share_of_atoms": 0.333}], "energy_above_that_mixture_meV_per_atom": 54}, "notes_on_the_results": {"notes": ["The relaxed crystal is itself among the listed phases, one from Alexandria.", "No lower state came from starting with parallel or opposed spins."]}, "run_times": {"relaxation_and_ground_state": ["The learned potential PET-MAD, first guess at the structure, which DFT may not use (9 atoms): 11 s on 4 vCPUs (AMD EPYC).", "r²SCAN single point, 18 runs (9 atoms): from 12 s (176 k-points, light settings) to 41 s (176 k-points, spin-polarised, light settings) on 4 vCPUs (AMD EPYC), summing to 8.0 min.", "r²SCAN single point, 2 runs (18 atoms, spin-polarised, light settings): 11 s (96 k-points) and 29 s (88 k-points) on 16 vCPUs (AMD EPYC).", "r²SCAN relaxation (9 atoms, 300 k-points, 5 steps): 13 s on 16 vCPUs (AMD EPYC).", "r²SCAN single point with band energies (9 atoms, 325 k-points, bands at 128 k-points): 14 s on 16 vCPUs (AMD EPYC).", "r²SCAN single point with density of states (9 atoms, 144 k-points, 1,152-point k-mesh for the density of states): 23 s on 4 vCPUs (AMD EPYC).", "r²SCAN+SOC single point with density of states (9 atoms, 144 k-points, 1,152-point k-mesh for the density of states): 32 s on 16 vCPUs (AMD EPYC).", "Together these used 60 vCPU-minutes."]}}